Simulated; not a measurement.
{"film": "amorphous In–Ga–Zn oxide (In:Ga:Zn = 2:1:3)", "defect": "one H in an oxygen vacancy", "series": "Single H atoms in oxygen vacancies in amorphous In–Ga–Zn oxide (In:Ga:Zn = 2:1:3), from site to site", "method": "Plane-wave PAW DFT in our DFT code, at the one k-point (¼, ¼, ¼) and at the film's own fixed lattice. r²SCAN found the structures, with the middle of a smooth cutoff at 330 eV in the searches and then at 540 eV. HSE06, DD-PBE0 and HISS are single points at those structures, at 510 eV. DD-PBE0 has 1/ε∞ = 0.26 of exact exchange, by the film's calculated ε∞, and HISS is a double range-separated hybrid. An even number of electrons was relaxed without spin, and then tested for a lower magnetic state in r²SCAN, but in the hybrids only at saddles with a narrow gap. \"HSE06, relaxed\" is no single point, but has each structure converged again in HSE06. At each charge DFT relaxed starting structures about the site, and for a full shell that stayed there a learned potential proposed more. The lowest form at the site was taken, which needn't be the lowest in the cell. Where hops were searched, it then settled, step by step, into any lower minimum that it reaches with its electrons kept, either over less than 0.2 eV or, if that minimum is no hop away, by a way no higher than its lowest hop. Values are for the settled form unless they say otherwise. Only forms with the H on metal were searched, and a hydroxyl beside trapped electrons may lie lower. Further electrons count as the defect's if a metal within 4.2 Å of the H has a good share of them, so their trap may be a new bond beside it. Some starts at −1 moved metals or an O by 1 to 3 Å to make room for one, and how fast such a form arises is unknown. The learned potential followed up only the first round of those starts, and only where that gave a new or lower form. A formation energy has the Fermi level at the conduction edge, counts O from ½O₂ and H from ½H₂ at rest, and has Kumagai and Oba's correction for a charge's images. A level (q/q′) is the Fermi level at which those charges tie. Levels are counted from the same method's conduction edge in the perfect cell, with its atoms at rest, so a negative one is in the gap and a positive one in the band. That edge is at Γ, from a 2×2×2 mesh. Electrons that spread over more than a quarter of the atoms are the band's, and give no value. Atoms' shares and charges, lengths and harmonic wavenumbers are r²SCAN's. A free energy adds the ideal gas and three modes for each atom that comes or goes, and no other change in the film's vibrations or edges. To see whether the glass itself had relaxed, each full shell's form was undone, with any missing O put back in the best of up to 25 holes. A form one hop away wasn't, and may include such a gain. It's the end of one of the lowest few hops, and others may end lower. In, Ga and Zn count as bonded to O within 2.65, 2.35 and 2.5 Å, and to H within 2.45, 2.2 and 2.25. A bond to O is broken or made if it passes that by 0.15 Å on both sides. Coordinates are in Å from the O, the vacant site, the H or the middle of two H.", "film's_making": "The film is modelled by 7 cubic, periodic and stoichiometric cells of 162 atoms, with no surface and no hydrogen of their own. A learned potential cooled each from a melt, at 10 K/ps from 1,900 to 700 K, at no pressure. 3 more of this film's cells were dropped for beginning to crystallise. r²SCAN relaxed the cells to zero pressure, though a cube keeps a shear stress of about 1 GPa, and aged them: it put a vacancy (neutral, and +2) or a proton at each O, or a hydride beside each metal atom, relaxed, undid that and relaxed again, and kept any form that was over 0.04 eV lower with no O–O or metal–metal bond. A wider search can still find lower ones. A sputtered or ALD film isn't made so, and its structure may differ.", "known_errors": "At 34 sites r²SCAN's search was repeated with twice the effort and another seed. Of their 60 forms, 49 kept their energy within 0.05 eV. Seven came out lower, by up to 0.4 eV (about 30% of r²SCAN's gap), and four higher, by up to 0.75. Forms in five compositions were relaxed again in cells eight times as large, in r²SCAN at the lower cutoff and with no new search. Some bare vacancies then gave their electrons to the band, and fell by 0.4 to 1.5 eV (30% of r²SCAN's gap or more), so the small cell can hold forms that a film wouldn't. They were all three neutral ones whose filled level lay within 0.3 eV of the conduction edge, three of 13 from there to 0.7, and seven of nine at +1 within 0.6, but none of 13 deeper forms. With electrons kept at the defect, 39 levels moved by 0.05 eV (root mean square; 4% of that gap), and 81 formation energies by 0.06, but 20 others, in which more than five atoms move over 0.5 Å, by 0.18 (15%). At the same structures, 16 r²SCAN levels differed in VASP by 0.04 eV, and 40 formation energies by 0.07 (root mean squares; 3 and 5% of the gap). From each method's conduction edge, 29 levels lay on average 0.57 eV higher in r²SCAN than in the RPA with G₀W₀'s edge, and 0.40 higher in HSE06 (19 and 14% of G₀W₀'s gap). DD-PBE0's and HISS's differed from the RPA's by 2 and 5% of it (root mean squares), though their gaps are 17% wider. Those tests were made before starts that rearrange the film were added at −1. With about twice the starts, that form's energy then stayed within 0.05 eV at 11 of 16 sites, fell at two, by up to 0.7 eV (about half of r²SCAN's gap), and rose at three, by up to 0.5. In cells eight times as large, 20 forms with two electrons trapped beside one H were relaxed again too. Five of the nine whose filled level lay over r²SCAN's conduction edge or within 0.3 eV of it gave them to the band, but none of 11 deeper ones. With their electrons kept, their levels moved by 0.05 eV (root mean square; 3% of r²SCAN's gap). ", "lab_check": "We found no measured thermodynamic level or formation energy of this defect in an amorphous film, so those and their trends with composition are unchecked. In crystalline ZnO, r²SCAN makes H on an O site a shallow donor, as is observed. Five of hydrogen's harmonic wavenumbers in crystalline ZnO and In₂O₃ were 5.3% from measured ones in r²SCAN (root mean square, with the stretches' anharmonicity taken out), which just misses our bar of 5%. This defect's two were 8% low and 5% high. HSE06's gap of amorphous InGaZnO₄ is 21% under measured ones, and DD-PBE0's and HISS's are 8 to 9% over.", "cell": {"atoms": "In24 Ga12 Zn36 O90", "side_Å": 12.63, "film's_density_g/cm³": 6.06}, "site": "cell 4, site 117 (In2Zn2), an O that was chosen at random, apart from its cell's others, but its defect then led to a lower form of the cell, in which it needn't be a typical one", "that_O_in_the_perfect_film": {"its_metals_(and_how_many_O_each_has)": "Zn at 1.95 Å (4 O), Zn at 1.99 Å (4 O), In at 2.09 Å (5 O), In at 2.24 Å (6 O)", "Bader_charge_e": -1.29, "electron's_potential_energy_over_the_mean_at_O_eV": 0.08, "atoms_within_3.5_Å_xyz": "O 0.00 0.00 0.00; Zn 0.81 0.32 -1.75; Zn 0.71 -1.64 0.87; In -1.84 -0.06 1.01; In 0.72 1.89 0.98; O 1.73 1.87 -0.99; O -0.57 -1.31 2.37; O -0.97 1.40 2.26; O -0.44 -2.93 0.02; O 1.86 0.61 2.28; O 0.82 -1.35 -2.72; O -0.59 1.03 -2.95; O -2.99 1.12 -0.39; O -0.50 3.21 -0.17; Zn 0.47 -2.95 -1.71; In -1.77 2.41 -1.73"}, "cell's_gap_eV": {"r²SCAN": 1.18, "HSE06": 2.27, "DD-PBE0": 3.06, "HISS": 3.2, "HSE06, relaxed": 2.33}, "calculated_static_permittivity_in_the_correction": 14.4, "charges": [{"charge": "+1", "starting_structures": "28", "hydrogen_is": "H on metal", "hydrogen": [{"nearest_O_Å": 2.785, "its_metals": "Zn at 1.76 Å (3 O), In at 1.84 Å (4 O)", "Bader_charge_e": -0.45}], "from_the_chosen_site_Å": 0.6, "film's_change": {"furthest_move": "Zn by 0.70 Å", "move_over_0.5_Å": "1 Zn"}, "atoms_within_3.5_Å_xyz": "H 0.00 0.00 0.00; Zn 1.15 0.33 -1.29; In -1.35 -0.05 1.25; O -0.15 1.09 -2.56; O 2.07 1.82 -0.49; O -0.07 -1.26 2.54; O -0.01 -2.85 0.17; O -2.59 1.20 -0.02; In 1.19 2.18 1.46; O 1.26 -1.26 -2.32; Zn 1.18 -2.29 1.41; O -0.52 1.44 2.51; In -1.35 2.48 -1.36; O -0.07 3.29 0.20; Zn 1.00 -2.96 -1.49; O 2.27 0.72 2.56", "H's_wavenumbers_cm⁻¹": [1638, 625, 521], "formation_energy_eV": {"r²SCAN": 2.92, "HSE06": 2.94, "DD-PBE0": 3.3, "HISS": 3.56, "HSE06, relaxed": 2.96}, "of_which_the_images'_correction_in_r²SCAN_eV": 0.11, "a_lower_form_one_hop_away": {"hop": "from H on metal to a hydroxyl", "barrier_in_r²SCAN_eV": 0.89, "formation_energy_eV": {"r²SCAN": 2.86, "HSE06": 2.8, "DD-PBE0": 3.18, "HISS": 3.66}}, "to_add_for_a_free_energy_eV": {"for its O, against 0.2 bar of O₂": {"100 °C": -0.39}, "for its H, against 0.05 bar of H₂": {"100 °C": 0.28, "250 °C": 0.4}, "note": "Those two gases can't be in equilibrium together. In H₂, water sets a far lower potential for O, which wasn't calculated."}}, {"charge": "0", "starting_structures": "9, of which 3 gave electrons to the conduction band", "hydrogen_is": "H on metal", "hydrogen": [{"nearest_O_Å": 2.582, "its_metals": "Zn at 1.62 Å (3 O), Zn at 1.71 Å (3 O)", "Bader_charge_e": -0.42}], "trapped_electrons": {"of_the_highest_filled_level": "In with 4 O has 30% (and gains 0.47 e)"}, "from_the_chosen_site_Å": 1.67, "film's_change": {"furthest_move": "In by 0.27 Å"}, "trapped_electrons'_Kohn–Sham_level_eV": {"r²SCAN": 0.05, "HSE06": -0.42, "DD-PBE0": -1.13, "HISS": -0.89, "HSE06, relaxed": -0.52}, "formation_energy_eV": {"r²SCAN": 3.8, "HSE06": 3.7, "DD-PBE0": 3.73, "HISS": 4.06, "HSE06, relaxed": 3.69}}, {"charge": "−1", "starting_structures": "74, of which 37 gave electrons to the conduction band, 5 trapped their charge elsewhere in the film and 1 went to another place or bonding", "hydrogen_is": "H on metal", "hydrogen": [{"nearest_O_Å": 2.646, "its_metals": "Zn at 1.61 Å (3 O), Zn at 1.80 Å (3 O)", "Bader_charge_e": -0.42}], "trapped_electrons": {"of_the_highest_filled_level": "In with 4 O has 27% (and gains 0.86 e), Zn with 3 O has 10% (and gains 0.24 e)", "closest_of_those_metals": "In–Zn at 2.98 Å, against 3.84 in the perfect film"}, "from_the_chosen_site_Å": 1.92, "film's_change": {"furthest_move": "Zn by 0.48 Å"}, "atoms_within_3.5_Å_xyz": "H 0.00 0.00 0.00; Zn -0.77 -0.89 1.10; Zn -1.14 0.92 -1.04; O -1.00 -0.55 -2.39; O -0.13 2.61 -0.50; O 0.63 -1.49 2.34; Zn -1.21 -2.19 -1.41; O 0.12 1.52 2.58; O -2.03 -2.21 0.37; O 2.28 -1.95 -0.47; Zn 1.72 2.55 -0.07; Zn 2.18 -1.91 1.41; O -2.04 -0.51 2.56; In -1.00 2.94 1.44", "H's_wavenumbers_cm⁻¹": [1567, 952, 597], "trapped_electrons'_Kohn–Sham_level_eV": {"r²SCAN": 0.08, "HSE06": -0.45, "DD-PBE0": -1.16, "HISS": -0.89, "HSE06, relaxed": -0.55}, "formation_energy_eV": {"r²SCAN": 4.22, "HSE06": 3.85, "DD-PBE0": 3.54, "HISS": 3.92, "HSE06, relaxed": 3.81}, "of_which_the_images'_correction_in_r²SCAN_eV": 0.08, "to_add_for_a_free_energy_eV": {"for its O, against 0.2 bar of O₂": {"100 °C": -0.39}, "for its H, against 0.05 bar of H₂": {"100 °C": 0.31}, "note": "Those two gases can't be in equilibrium together. In H₂, water sets a far lower potential for O, which wasn't calculated."}}], "level_(+1/−1)_from_the_conduction_edge_eV": {"r²SCAN": 0.65, "HSE06": 0.45, "DD-PBE0": 0.12, "HISS": 0.18, "HSE06, relaxed": 0.42}, "that_level_with_the_lower_forms_one_hop_away_eV": {"r²SCAN": 0.68, "HSE06": 0.52, "DD-PBE0": 0.18, "HISS": 0.13}, "stable_charge_at_the_conduction_edge,_before_any_hop": {"r²SCAN": "+1", "HSE06": "+1", "DD-PBE0": "+1", "HISS": "+1", "HSE06, relaxed": "+1"}, "those_methods_agree_on_it": true, "repeats": [{"method": "r²SCAN in VASP 6.6.1, with its usual PAW potentials (In_d, Ga_d, Zn, O and H), at 600 eV and at the same k-point and structures. Where a filled level lies within 0.5 eV of the conduction edge, the lower of a singlet and a triplet is taken. A charged cell's PBEsol start warns of BRMIX, as it begins from neutral atoms. The gases, the alignment, the gap and the edge are VASP's own, the last two from a run at Γ alone.", "cell's_gap_eV": 1.15, "formation_energy_by_charge_eV": {"+1": 3.0, "−1": 4.23}, "level_(+1/−1)_from_the_conduction_edge_eV": 0.61}], "notes": ["Adding this defect and undoing it lowered the cell by 0.38 eV in r²SCAN, so the search began again from the lower cell, in which the chosen O may have moved, and all values are counted from that.", "At charge 0, in r²SCAN, HSE06 and relaxed HSE06, the highest filled level lies over the conduction edge or within 0.6 eV of it, so in a larger cell the band may take its electrons.", "At charge −1, in r²SCAN, the highest filled level lies over the conduction edge or within 0.3 eV of it, so in a larger cell the band may take its electrons."], "note_on_the_runs": "A run of rough relaxations has up to four, with the time of all and the steps of the longest.", "run_times": ["rough r²SCAN relaxations of a search, in our DFT code, 77 runs (162 atoms): 64 to 1,950 s each on 4 vCPUs (AMD EPYC, Intel Xeon).", "relaxations with a learned potential, and not DFT, 4 runs (162 atoms): 5 to 7 s each on one shared H100.", "r²SCAN relaxation and single point, in our DFT code, 4 runs (162 atoms): 230 to 641 s each on 8 vCPUs (Intel Xeon).", "single points in HSE06, DD-PBE0, HISS, with the search for lower states, in our DFT code, 3 runs (162 atoms): 744 to 3,566 s each on 16 vCPUs (AMD EPYC).", "HSE06 relaxation and single point, in our DFT code, 3 runs (162 atoms): 375 to 1,710 s each on 16 vCPUs (AMD EPYC, Intel Xeon).", "r²SCAN force constants by finite differences, in our DFT code, 3 runs (162 atoms): 175 to 269 s each on 8 vCPUs (Intel Xeon).", "the molecule O₂ in each method, in our DFT code (2 atoms): 46 s on one H200.", "the molecule H₂ in each method, in our DFT code (2 atoms): 46 s on one H200.", "rough r²SCAN relaxations of a search, in our DFT code (162 atoms): 7 s on one H200.", "single points in HSE06, DD-PBE0, HISS, with the search for lower states, in our DFT code (162 atoms): 39 s on one H100.", "HSE06 relaxation and single point, in our DFT code (162 atoms): 23 s on one H100.", "single points in r²SCAN, HSE06, DD-PBE0, HISS, with the search for lower states, in our DFT code (162 atoms): 153 s on one H100.", "single points in HSE06, with the search for lower states, in our DFT code (162 atoms): 679 s on 32 vCPUs (AMD EPYC).", "r²SCAN relaxation and single point, in our DFT code (162 atoms): 18 s on one H200."]}